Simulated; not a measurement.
{"formula": "LaNiSb", "space_group": "P6_3mc", "property": "electric field gradients and quadrupole couplings", "method": {"name": "r²SCAN", "program": "our DFT code", "known_error": "In our tests on 74 crystals, 83 quadrupole couplings of various elements lay typically 10% from the measured ones, and within 25% four times in five, though small ones can be far off."}, "notes": ["The gradients are for atoms at rest. Vzz is the tensor's principal value of largest size. A coupling is the size of eQVzz/h, for the isotope's tabulated quadrupole moment Q (Stone, IAEA, INDC(NDS)-0833, 2021).", "Spin–orbit coupling is left out, which can move the gradients at and beside Sb. In our tests it moved some heavy elements' by next to nothing, and Bi's in Bi₂Se₃ by over half.", "The gradient at Ni is less sure than the known error says. In our repeats of gradients over 0.3 × 10²¹ V/m² that passed our other checks, our DFT code's and VASP's sizes differed by over a quarter at 17 of 48 sites of Ni and 12 of 44 of Ir, against 4% of all others."], "caution": "Some of these results are doubtful; see the notes after them.", "values": {"sites": {"La": {"Vzz_1e21_V_per_m2": -2.85, "asymmetry": 0.0, "isotope": "139La", "quadrupole_coupling_size_MHz": 14.2, "highest_NQR_line_MHz": 3.05}, "Ni": {"Vzz_1e21_V_per_m2": 5.15, "asymmetry": 0.0, "isotope": "61Ni", "quadrupole_coupling_size_MHz": 20.2, "highest_NQR_line_MHz": 10.1}, "Sb": {"Vzz_1e21_V_per_m2": -4.44, "asymmetry": 0.0, "Vzz_axis": "along c", "isotope": "121Sb", "quadrupole_coupling_size_MHz": 58.3, "highest_NQR_line_MHz": 17.5}}}, "structure": {"cell": {"a": 4.398, "c": 8.531}, "sites": [["La", "2a", 0, 0, 0], ["Ni", "2b", "1/3", "2/3", 0.2416], ["Sb", "2b", "1/3", "2/3", 0.7507]], "relaxed_in": "r²SCAN", "starting_structure": "a calculated one from the Alexandria database"}, "ground_state": {"method": "r²SCAN", "program": "our DFT code", "energy_above_hull_meV_per_atom": 54, "magnetic_order": "none"}, "notes_on_the_results": {"notes": ["By Löwdin's projections, Sb's p orbital along the axis of Vzz holds 1.35 electrons, and the two across it 1.27 each on average. These counts move charge from anions to cations, so they compare only between sites with like neighbours, and to about 0.03 electron. In our tests an imbalance of under 0.2 electron followed the gradient poorly.", "At La and Ni, a coarser mesh of k-points may change the gradient by up to a quarter, or by 0.04 × 10²¹ V/m² where it is small."]}, "run_times": {"this_property": ["Our DFT code, r²SCAN single point with electric field gradients (6 atoms, 3,610 k-points): 18 s on 16 vCPUs (AMD EPYC).", "Our DFT code, r²SCAN single point with electric field gradients (6 atoms, 1,800 k-points): 35 s on 4 vCPUs (AMD EPYC).", "Our DFT code, r²SCAN single point (6 atoms, 726 k-points): 26 s on 4 vCPUs (AMD EPYC).", "Together these used 8.9 vCPU-minutes."]}}